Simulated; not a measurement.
{"formula": "Cr3Mn", "space_group": "P4/mmm", "property": "orbital make-up of the electronic states", "method": {"name": "r²SCAN, with Löwdin's projections of the states", "program": "our DFT code", "known_error": "In our tests on 61 crystals, our DFT code and VASP agreed within 0.05 eV on a centre and 1 point on a share nine times in ten, but another choice of orbitals often changes a share by 10 to 60% of itself, and typically moves a centre by 0.1 eV, or by 0.3 for an early metal's d and 0.7 for a metal's p."}, "notes": ["Our DFT code projects the states on free atoms' orbitals, made orthogonal by Löwdin's method, and our own script averages over energy, so counts and shares are approximate.", "A shell's centre is the mean energy of the middle 80% of its filled states, over all its element's atoms, and its marks are the means around their 10% and 90% points. Its count includes its share of the bonds, so a formally empty shell has one too.", "Energies are from the Fermi level, and states are counted down to −12 eV, or −17 for Cr 3d. A shell may have gaps between its marks, so its centre is a mean and needn't be a level. Weight in a distant band can pull a mark far out, and the centre too.", "Densities of states are of both spins, and are converged to about 5%, except beside narrow peaks and in dips. Those at the Fermi level are averaged over about 0.1 eV, so beside a steep edge they take in its tail.", "The rest of the states lies in shells that aren't named, such as most elements' outer s, or in no orbital, as between the atoms. Most metals' empty p shells aren't projected on, so their neighbours' counts and shares take in part of that weight.", "The remaining notes are on the crystal's structure and ground state.", "r²SCAN puts the magnetic metals Cr, Fe and Co too low in energy beside many of their compounds, so one that has been made can seem unstable, most of all where that element is among its competing phases.", "r²SCAN can give a metal moments that are too large, or that the real one lacks, and can choose the wrong order.", "r²SCAN's large moments on Cr made several metals' volumes over 5% too large in our tests."], "structure": {"cell": {"a": 2.99, "c": 6.034}, "sites": [["Cr", "1a", 0, 0, 0], ["Cr", "2h", 0.5, 0.5, 0.2473], ["Mn", "1b", 0, 0, 0.5]], "relaxed_in": "r²SCAN", "starting_structure": "a calculated one from the Alexandria database"}, "values": {"filled_shells": {"Cr 3d": {"electrons_per_atom": 5.1, "centre_eV": -2.79, "lower_mark_eV": -4.3, "upper_mark_eV": -1.6}, "Mn 3d": {"electrons_per_atom": 5.5, "centre_eV": -3.62, "lower_mark_eV": -4.8, "upper_mark_eV": -2.0}}, "states_at_the_fermi_level_per_eV_per_atom": 0.47, "mean_states_per_eV_per_atom_in_ranges_from_the_fermi_level": {"−1.5 to 0 eV": 0.33, "−0.3 to 0 eV": 0.33, "0 to 0.3 eV": 0.68, "0 to 1.5 eV": 1.61}, "shares_at_the_fermi_level_percent": {"Cr 3d": 75, "Mn 3d": 13, "the rest": 12}, "states_at_the_fermi_level_per_eV_per_atom_of_its_element": {"Cr 3d": 0.47, "Mn 3d": 0.25}}, "ground_state": {"method": "r²SCAN", "program": "our DFT code", "energy_above_hull_meV_per_atom": 23, "magnetic_order": "ferrimagnetic"}, "notes_on_the_results": {"notes": ["Within 1.5 eV of the Fermi level the density of states, per eV and atom and averaged over about 0.1 eV, is highest (2.33) at +1.35 eV. Within 1.5 eV of the Fermi level it is lowest (0.21) at −0.75 eV."]}, "run_times": {"this_property": ["Our DFT code, r²SCAN single point with density of states (4 atoms, 864 k-points, 5,324-point k-mesh for the density of states, spin-polarised): 56 s on 4 vCPUs (AMD EPYC)."]}}